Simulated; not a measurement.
{"formula": "Ca3Ti2O7", "space_group": "I4/mmm", "property": "elastic stiffness", "method": {"name": "r²SCAN, from the stresses under strains of about 1% with the atoms relaxed, at 0 K", "program": "dft", "known_error": "In our tests of r²SCAN on semiconductors and insulators without moments, the bulk modulus was typically 6% from the measured one (167 crystals), and the shear modulus 4%, mostly too high (57)."}, "notes": ["The constants are the independent ones, in Voigt's notation, with x along a and y in the plane of a and b.", "The first three moduli are a polycrystal's, as Hill's means of Reuss's and Voigt's bounds, and they give the sound speeds and the Debye temperature. The hydrostatic bulk modulus is a single crystal's, in the limit of zero pressure. The minimum conductivity is Cahill's estimate of what vibrations alone would carry in the same solid fully disordered, at high temperature, and isn't the crystal's.", "An elastically stable crystal can still have unstable vibrations.", "The remaining notes are on the crystal's structure and ground state.", "The gap in r²SCAN is typically 20 to 30% too narrow, by our tests."], "structure": {"cell": {"a": 3.842, "c": 19.48}, "sites": [["Ca", "2a", 0, 0, 0], ["Ca", "4e", 0, 0, 0.1851], ["Ti", "4e", 0, 0, 0.3993], ["O", "2b", 0, 0, 0.5], ["O", "4e", 0, 0, 0.3003], ["O", "8g", 0, 0.5, 0.0987]], "relaxed_in": "r²SCAN", "starting_structure": "a guess, made by putting other elements into another crystal's structure, and relaxing or resizing it with learned potentials"}, "values": {"bulk_modulus_GPa": 167, "shear_modulus_GPa": 97.2, "young_modulus_GPa": 244, "poisson_ratio": 0.26, "elastically_stable": true, "elastic_constants_GPa": {"C11": 320, "C12": 79.9, "C13": 101, "C33": 302, "C44": 89.5, "C66": 90.4}, "density_g_per_cm3": 3.79, "hydrostatic_bulk_modulus_GPa": 167, "bulk_modulus_bounds_GPa": [167, 167], "shear_modulus_bounds_GPa": [96.6, 97.9], "universal_anisotropy_index": 0.07, "bulk_over_shear_modulus": 1.72, "young_moduli_along_x_y_z_GPa": [278, 278, 251], "linear_compressibilities_along_x_y_z_per_TPa": [2.0, 2.0, 1.97], "longitudinal_sound_speed_km_per_s": 8.85, "transverse_sound_speed_km_per_s": 5.07, "mean_sound_speed_km_per_s": 5.63, "debye_temperature_K": 732, "minimum_lattice_thermal_conductivity_W_per_m_K": 2.0}, "measured": ["Measured on Ca3Ti2O7 (Cmc21): density 3.75 g/cm³ (annealed at 1200 C)."], "ground_state": {"method": "r²SCAN", "program": "dft", "energy_above_hull_meV_per_atom": 47, "magnetic_order": "none"}, "notes_on_the_results": {"notes": ["The remaining notes are on the crystal's structure and ground state.", "Another structure of this formula, one from the Materials Project in space group Cmc2_1, lies 36 meV per atom below the crystal."]}, "run_times": {"this_property": ["r²SCAN relaxation in a fixed cell for the elastic constants, 2 runs (12 atoms, 128 k-points): 9 s (6 steps) and 17 s (7 steps) on 16 vCPUs (AMD EPYC).", "r²SCAN relaxation in a fixed cell for the elastic constants, 3 runs (12 atoms, 128 k-points): from 9 s (1 step) to 24 s (4 steps) on 4 vCPUs (AMD EPYC), summing to 57 s.", "Together these used 11 vCPU-minutes."]}}